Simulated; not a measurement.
{"formula": "RbZn4(BO3)3", "space_group": "P2/c", "property": "point defect", "of": {"defect": "interstitial H"}, "method": {"name": "HSE06 supercell at one k-point, with the atoms held where r²SCAN left them after a search in PBEsol, and corrected for its size", "program": "VASP 6.6.1, with our DFT code for the band gap and the permittivities, and pydefect 0.10.1 for the correction", "known_error": "Hydrogen's levels were 0.09 eV from measured ones on average in eight semiconductors, though in wide gaps it came out deep where a shallow state is also seen."}, "notes": ["Charges from +1 to −1 were calculated, in a supercell of 68 atoms whose images lie 8.5 Å apart. There, at one mean-value k-point, away from Γ, VASP relaxed ten defect structures with PBEsol, and then, with r²SCAN, the best at each charge that the defect held. A relaxation stops, often at its first step in the second functional, once it is predicted to gain under 4 meV more in the first or 8 meV in the second, and that gain is counted. One that runs out of steps may have up to 50 meV left. The size correction (after Kumagai and Oba) uses a static permittivity of 6.7 to 8.2 by axis.", "Only its likeliest places were calculated, so a lower one may have been missed. Only the nearest neighbours are listed, so longer bonds may be left out.", "The remaining notes are on the crystal's structure and ground state.", "The gap in r²SCAN is typically 20 to 30% too narrow, by our tests."], "caution": "Some of these results are doubtful; see the notes after them.", "values": {"host_band_gap_eV": 4.76, "stable_charges": [1, -1], "transition_levels": [{"charges": "+1/-1", "above_valence_band_eV": 3.7, "below_conduction_band_eV": 1.07}]}, "structure": {"cell": {"a": 6.854, "b": 5, "c": 12.696, "beta": 92.46}, "sites": [["Rb", "2e", 0, 0.2289, 0.25], ["Zn", "4g", 0.209, 0.3348, 0.5609], ["Zn", "4g", 0.487, 0.1494, 0.1246], ["B", "2f", 0.5, 0.6538, 0.25], ["B", "4g", 0.1897, 0.1531, 0.9535], ["O", "2f", 0.5, 0.3773, 0.25], ["O", "4g", 0.0436, 0.2525, 0.8914], ["O", "4g", 0.2628, 0.1057, 0.4381], ["O", "4g", 0.2737, 0.2956, 0.0378], ["O", "4g", 0.4065, 0.2087, 0.669]], "relaxed_in": "r²SCAN", "starting_structure": "a measured one from the Crystallography Open Database"}, "ground_state": {"method": "r²SCAN", "program": "our DFT code", "energy_above_hull_meV_per_atom": 4, "magnetic_order": "none"}, "notes_on_the_results": {"notes": ["VASP then ran HSE06 on four of the defect's structures and on the perfect cell, with the atoms held. Those are the states that were stable in r²SCAN or might become so, and the hybrid hasn't tested any other charge. The valence-band top is the perfect cell's highest level, moved by r²SCAN's step from its k-point to the true top, and the gap of 4.8 eV is HSE06's by our DFT code.", "As the Fermi level rises through the gap, the defect's charge goes from +1 to −1. (+1/−1) lies 3.70 eV above the valence-band top and 1.07 eV below the conduction-band bottom. It takes more than one electron at once (negative U), and there the charge 0 lies 0.85 eV higher.", "Counting from the valence-band top, the study from r²SCAN's energies, in the same gap, has (+1/−1) at 3.57 eV.", "At a charge of +1, it has 1 O at 0.99 Å. At a charge of −1, it has 1 B at 1.27 Å.", "HSE06 often makes so wide a gap too narrow, by a few tenths of an eV or, in the widest, by over 2 eV, so levels may lie further from one edge or both than is given, and one just inside the true gap may be missed."]}, "run_times": {"this_property": ["Our DFT code, r²SCAN single point (34 atoms, 24 k-points): 45 s on 4 vCPUs (Intel Xeon).", "Our DFT code, HSE06 single point with band energies (34 atoms, 18 k-points, bands at 1 k-point): 2.6 min on 16 vCPUs (Intel Xeon).", "Our DFT code, r²SCAN single point with band energies (34 atoms, 50 k-points, bands at 4 k-points): 18 s on 16 vCPUs (Intel Xeon).", "Our DFT code, r²SCAN DFPT Γ-point phonons, permittivity and Born charges with their ground state (34 atoms, 24 k-points, further k-points of its own for the field's response): 3.3 min on 16 vCPUs (Intel Xeon).", "pydefect, finite-size charge corrections, 15 runs: 2 to 4 s each on 4 vCPUs (AMD EPYC), summing to 37 s.", "Its runs, timed or not, include those on the perfect crystal, and the semilocal search for the defect's structures."]}}